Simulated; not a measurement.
{"formula": "Li2TcGaH6", "space_group": "Cm", "property": "refractive index and optical absorption", "method": {"name": "r²SCAN by independent particles, moved to HSE06's gap, without excitons, local fields, phonons or spin–orbit coupling", "program": "dft", "known_error": "In our tests on 54 crystals with direct gaps over 1.2 eV, it missed the refractive index measured below the gap by 3% on average, while Abbe numbers were about a quarter too high, and absorption near the edge was often only half the measured."}, "notes": ["The onsets share the error of HSE06's gap. In our tests on 150 semiconductors to which it gave 1 to 4 eV, HSE06 missed the measured gap by 0.3 eV on average, and was up to about 1 eV too narrow in ionic ones.", "Coordinates of k are in the reciprocal axes of the conventional cell.", "The remaining notes are on the crystal's structure and ground state.", "The gap in r²SCAN is typically 20 to 30% too narrow, by our tests."], "structure": {"cell": {"a": 5.083, "b": 8.958, "c": 4.802, "beta": 102.43}, "sites": [["Li", "4b", 0, 0.1679, 0], ["Tc", "2a", 0.4717, 0, 0.9517], ["Ga", "2a", 0.4137, 0, 0.4367], ["H", "2a", 0.1408, 0, 0.8305], ["H", "2a", 0.7221, 0, 0.7624], ["H", "4b", 0.1839, 0.3793, 0.1787], ["H", "4b", 0.3787, 0.1651, 0.7865]], "relaxed_in": "r²SCAN", "starting_structure": "a calculated one from the Alexandria database"}, "values": {"refractive_index_at_long_wavelengths": 2.16, "electronic_permittivity": 4.68, "refractive_index_at_589_nm": 2.27, "refractive_index_at_589_nm_by_polarisation": {"along b": 2.01, "nearly perpendicular to the bc plane": 2.03, "at 3° from c": 2.71}, "birefringence_at_long_wavelengths": 0.564, "birefringence_at_589_nm": 0.701, "abbe_number": 14, "onset_of_direct_absorption_at_1_per_μm_eV": 3.8, "onset_above_band_gap_eV": 0.73, "onset_of_direct_absorption_at_10_per_μm_eV": 3.88, "direct_absorption_at_589_nm_per_μm": 0, "efficiency_of_an_ideal_solar_cell_0.5_μm_thick_by_direct_absorption_percent": 0.3}, "ground_state": {"method": "r²SCAN", "program": "dft", "energy_above_hull_meV_per_atom": 38, "magnetic_order": "none"}, "notes_on_the_results": {"notes": ["Every transition is moved up by 0.77 eV, which makes the least direct gap 3.74 eV, as in HSE06. The band gap in HSE06 is 3.07 eV, and without phonons nothing is absorbed between the two.", "The transition across r²SCAN's least direct gap, at a point near k = (0.29, 0.98, −0.28), is weak: its Kane energy 2|p|²/m is 0.07 eV, as a mean over polarisations. The first transition at that point whose mean Kane energy is 1 eV or more lies 2.27 eV higher.", "Some polarisation reaches 1 per μm at 3.74 eV, and at 3.85 eV all of them do, a spread of 0.11 eV. The first polarisation lies along b and the last nearly perpendicular to the bc plane, 90° apart.", "Up to 11 eV, the mean ε₂, smoothed by 0.1 eV, has peaks of 6.8 at 4.2 eV, 4.3 at 5.6 eV, 5.0 at 6.6 eV and 8.1 at 8.3 eV.", "Sunlight (AM1.5G) offers 1.5 mA/cm² above the band gap of 3.07 eV, of which a film 500 nm thick on a mirror, with no reflection at its front, absorbs 0.1 by direct transitions. With only the radiative loss of a perfect absorber with that gap, a film's efficiency would be 0.3%. With so indirect a gap a real film also absorbs with a phonon's help, as silicon does, and could be far more efficient.", "The remaining notes are on the crystal's structure and ground state.", "The crystal's relaxation began in space group P1 with 10 atoms in the primitive cell, and ended within 0.03 Å of the higher symmetry of space group Cm."]}, "run_times": {"this_property": ["HSE06 single point with band energies (10 atoms, 120 k-points, bands at 6 k-points): 31 s on 16 vCPUs (Intel Xeon).", "r²SCAN single point with independent-particle optics (10 atoms, 180 k-points, 90-point k-mesh for the optics, 51 bands, k·p interpolation between the k-points): 1.8 min on 4 vCPUs (Intel Xeon).", "r²SCAN single point with independent-particle optics (10 atoms, 180 k-points, 1 k-point for the optics, 21 empty bands): 51 s on 4 vCPUs (Intel Xeon).", "Together these used 19 vCPU-minutes."]}}